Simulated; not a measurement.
{"series": "Guests making the same hops into vacancies of amorphous Ru₅₀Ti₅₀, in which only the guest changes", "guest": "Ge", "host": "amorphous Ru₅₀Ti₅₀", "what": "One Ge atom on a site of Ru or Ti, hopping into a vacancy of that site's element beside it. A real glass needn't diffuse by vacancies, which can close up, above all when it's warm.", "method": "Plane-wave PAW DFT in our DFT code, in neutral cells at the host's own lattice, with a Gaussian smearing of 0.1 eV and no vibrational terms. r²SCAN relaxed the atoms to about 0.025 eV/Å, and ran climbing-image elastic bands to 0.06, at the one k-point (¼, ¼, ¼) and without the program's default test that a top has only one unstable direction. Its energies are single points with a search for lower electronic states, on a shifted 2×2×2 mesh, with a smooth cutoff centred on 510 eV, and are extrapolated to no smearing. PBEsol and RPBE have the same structures, scaled to the host's volume in that functional, with no relaxation or search of their own, so a very low barrier can come out negative. They start from r²SCAN's state, or for a foreign guest from V to Ni afresh, with a moment on it.", "search": "The learned potential PET-MAD-S 1.6 tried 24 random vacancies, each with up to three of its nearest like atoms. 20 stayed open at both ends of a hop with a barrier, and each took its easiest such hop. r²SCAN ran 12 of them for the host's own atom, and these are among those that it confirmed. So they aren't a fair sample of all its sites, and probably favour that atom over a guest. A guest starts from that atom's band. The potential also relaxed three bowed paths for it, and r²SCAN ran the lowest that went another way, if that was about as low. Other neighbours' hops, and the vacancy's way back round the guest, weren't tried.", "definitions": "The substitution energy is that of exchanging a host atom for the guest, with both elements as reservoirs. It and the binding count from any lower state to which the host relaxed once its atom was put back (host_settled_by_eV). A vacancy's formation energy is against its own element too. The binding is positive where the guest makes the vacancy cheaper to form. The barrier is the path's top over its start. The activation over the host's own atom is the guest's barrier, less that atom's on the same hop and less the binding. An element's reference is its crystal, relaxed in each functional: diamond-type Ge; hexagonal close-packed Ru; hexagonal close-packed Ti. A rate is (kT/h) exp(−barrier/kT), with that prefactor assumed, for a guest that is already at the start. It ignores the hop back, and so is no rate of diffusion. Neighbours lie within 0.45 Å of the sum of the two covalent radii. Charges and volumes are Bader's, and are null where the program warned of unstable basins at or beside the guest, and for Be, whose charges proved erratic. Moments are Hirshfeld's, and in a host that is otherwise no magnet a small one on the cell alone may be an artefact. atoms_near lists those within 3.6 Å of the guest, by their x, y and z from it in Å. band is at the one k-point, and gives each image's distance of the guest from its start in Å, and its energy in eV. Of the other bands, an unfinished one was usually stopped as too high, so its top is no saddle, and one to no well ends under 0.05 eV below its top. band's_warnings are the program's own codes. estimated_change_at_a_relaxed_volume_eV comes from the pressures and the bulk modulus, and isn't included in any value.", "lab_check": "This missed its check. In 14 cases in glasses of metals alone, changes between guests in the main method's mean activation over the host's own atom were set against those in measured activation energies of diffusion (Hahn et al., 1987; Dörner and Mehrer, 1991; Sharma et al., 1994; Faupel et al., 2003). They were off by a mean of 0.28 eV, or 99% of their measured size, and 3 of the 6 over 0.3 eV had the right sign. No barrier, binding, substitution energy or vacancy's energy was checked by itself.", "known_errors": "Sites differ, and one guest's barriers in one host scatter by a median 60% of their mean. A missed path leaves a barrier too high. Twice as many bowed paths from another seed moved 48 barriers by a mean of 0.000 eV (0.0% of their mean size). Going from the one k-point to the mesh moved 1309 barriers of voids and vacancies by a mean of 0.05 eV (5% of their mean size), and a 3×3×3 mesh then moved 16 voids' barriers by a mean of 0.02 eV (1% of their mean size). VASP's r²SCAN, on the same structures, differed from 23 barriers by a mean of 0.005 eV (0.5% of their mean size). The test of a top's order left 13 voids' barriers unchanged, 12 of them in metallic glasses. Three more, in trial cells of nitrides, gave no comparison, as the repeat found a lower start. No larger cell was tried.", "the_host": {"cells": "3 periodic cells with no surface, chosen from four or five for a low energy and no strong Bragg peak, though so small a cell can be partly ordered or demixed. Learned potentials quenched them from the melt (NEP89, under 1 GPa, at about 100 K/ps; PET-MAD-S 1.6 at about 100 and 2000 K/ps). The learned PET-MAD-S 1.6 annealed each briefly and kept whichever of 510 or more local disturbances, swaps of unlike atoms among them, lowered it, and r²SCAN relaxed it to about zero stress. Such a glass can still settle further, and a deposited film can be more porous, less pure or crystalline.", "atoms_in_a_cell": {"Ru": 50, "Ti": 50}, "in_r²SCAN_without_spin": {"density_g_cm3": 8.17, "one_cell's_rough_bulk_modulus_GPa": 200, "states_at_the_Fermi_level_per_eV_and_atom": 0.7, "mean_Bader_charges_e": {"Ru": -1.29, "Ti": 1.29}}}, "over_the_hops": {"on_Ru_sites": {"substitution_energy_eV": {"count": 3, "mean": {"r²SCAN": -0.57, "PBEsol": -0.76, "RPBE": -0.52}, "r²SCAN's_range": [-0.33], "r²SCAN's_standard_error": 0.23, "methods'_agreement_beyond_0.05_eV": {"on_each_member's_sign": {"agree": 3, "disagree": 0}, "on_each_pair's_order": {"agree": 2, "disagree": 0, "too_close_to_tell": 1}}}, "binding_to_the_vacancy_eV": {"count": 3, "mean": {"r²SCAN": 0.06, "PBEsol": 0.04, "RPBE": 0.03}, "r²SCAN's_range": [-0.26, 0.38], "r²SCAN's_standard_error": 0.18, "methods'_agreement_beyond_0.05_eV": {"on_each_member's_sign": {"agree": 2, "disagree": 0, "too_close_to_tell": 1}, "on_each_pair's_order": {"agree": 3, "disagree": 0}}}, "barrier_eV": {"count": 3, "mean": {"r²SCAN": 0.51, "PBEsol": 0.47, "RPBE": 0.42}, "r²SCAN's_range": [0.31, 0.61], "r²SCAN's_standard_error": 0.1, "methods'_agreement_beyond_0.05_eV": {"on_each_member's_sign": {"agree": 3, "disagree": 0}, "on_each_pair's_order": {"agree": 2, "disagree": 0, "too_close_to_tell": 1}}}, "activation_over_the_host's_own_atom_eV": {"count": 3, "mean": {"r²SCAN": -0.27, "PBEsol": -0.27, "RPBE": -0.28}, "r²SCAN's_range": [-0.47], "r²SCAN's_standard_error": 0.1, "methods'_agreement_beyond_0.05_eV": {"on_each_member's_sign": {"agree": 3, "disagree": 0}, "on_each_pair's_order": {"agree": 2, "disagree": 0, "too_close_to_tell": 1}}}}, "on_Ti_sites": {"substitution_energy_eV": {"count": 1, "mean": {"r²SCAN": 0.11, "PBEsol": -0.1, "RPBE": 0.09}, "methods'_agreement_beyond_0.05_eV": {"on_each_member's_sign": {"agree": 0, "disagree": 1}}}, "binding_to_the_vacancy_eV": {"count": 1, "mean": {"r²SCAN": 0.27, "PBEsol": 0.23, "RPBE": 0.24}, "methods'_agreement_beyond_0.05_eV": {"on_each_member's_sign": {"agree": 1, "disagree": 0}}}, "barrier_eV": {"count": 1, "mean": {"r²SCAN": 0.99, "PBEsol": 0.92, "RPBE": 0.84}, "methods'_agreement_beyond_0.05_eV": {"on_each_member's_sign": {"agree": 1, "disagree": 0}}}, "activation_over_the_host's_own_atom_eV": {"count": 1, "mean": {"PBEsol": -0.25, "RPBE": -0.31}, "methods'_agreement_beyond_0.05_eV": {"on_each_member's_sign": {"agree": 1, "disagree": 0}}}}}, "hops": [{"hop": 1, "cell": 1, "between_sites_of": "Ru", "barrier_eV": {"r²SCAN": 0.61, "PBEsol": 0.61, "RPBE": 0.52}, "end_over_start_eV": {"r²SCAN": 0.36, "PBEsol": 0.41, "RPBE": 0.35}, "substitution_energy_eV": {"r²SCAN": -0.33, "PBEsol": -0.56, "RPBE": -0.34}, "binding_to_the_vacancy_eV": {"r²SCAN": 0.38, "PBEsol": 0.33, "RPBE": 0.28}, "activation_over_the_host's_own_atom_eV": {"r²SCAN": -0.47, "PBEsol": -0.45, "RPBE": -0.43}, "barrier_of_the_host's_own_atom_eV": {"r²SCAN": 0.7, "RPBE": 0.68}, "vacancy's_formation_energy_with_no_guest_eV": {"r²SCAN": 1.43, "PBEsol": 1.34, "RPBE": 1.22}, "log10_of_the_hop's_rate_per_s": {"100 °C": {"r²SCAN": 4.7, "PBEsol": 4.7, "RPBE": 5.8, "spread": 1.1}, "400 °C": {"r²SCAN": 8.6, "PBEsol": 8.6, "RPBE": 9.2, "spread": 0.6}}, "in_r²SCAN": {"with_no_vacancy": {"distance_from_the_site_Å": 0.5, "neighbours": {"Ru": {"count": 3, "shortest_Å": 2.45, "mean_Å": 2.57}, "Ti": {"count": 8, "shortest_Å": 2.58, "mean_Å": 2.83}}, "charge_e": -1.05, "volume_Å³": 19.3, "moment_μB": 0.0}, "at_the_start": {"neighbours": {"Ru": {"count": 2, "shortest_Å": 2.61, "mean_Å": 2.63}, "Ti": {"count": 9, "shortest_Å": 2.67, "mean_Å": 2.87}}, "charge_e": -1.34, "volume_Å³": 22.7, "moment_μB": 0.0, "atoms_near": "Ru 1.53 -2.08 -0.36; Ru 2.53 0.53 0.61; Ti -2.37 -1.04 -0.64; Ti 0.52 1.53 2.21; Ti -0.85 1.23 -2.38; Ti 2.08 0.09 -1.91; Ti -0.14 -1.74 -2.26; Ti -1.75 -0.49 2.21; Ti 0.63 2.81 -0.26; Ti -2.29 1.79 0.63; Ti -0.55 -3.15 0.57"}, "at_the_top": {"neighbours": {"Ru": {"count": 2, "shortest_Å": 2.42, "mean_Å": 2.48}, "Ti": {"count": 4, "shortest_Å": 2.56, "mean_Å": 2.73}}, "charge_e": -0.83, "volume_Å³": 21.5, "moment_μB": 0.0, "atoms_near": "Ru 1.23 -1.59 -1.36; Ru 2.32 1.01 -0.25; Ti 0.19 2.08 1.48; Ti -2.15 0.10 1.44; Ti -2.47 -0.55 -1.38; Ti -0.80 -2.76 -0.30; Ru 2.11 0.07 2.41; Ru 0.91 -2.54 1.93; Ti 2.91 -1.44 0.73; Ti 1.92 0.52 -2.79; Ti 0.41 3.26 -1.05; Ti -0.12 -0.81 3.47; Ti -2.69 2.36 -0.14; Ti -0.38 -1.37 -3.29"}, "moving_most_across_the_top": "the guest", "at_the_end": {"neighbours": {"Ru": {"count": 5, "shortest_Å": 2.48, "mean_Å": 2.71}, "Ti": {"count": 6, "shortest_Å": 2.62, "mean_Å": 2.82}}, "charge_e": -0.71, "volume_Å³": 19.0, "moment_μB": 0.0}, "jump_Å": 1.85, "neighbours_left_behind": 5, "other_atoms_that_moved_over_1_Å": [], "band": [[0.0, 0.0], [0.2, 0.12], [0.6, 0.5], [1.0, 0.65], [1.3, 0.56], [1.7, 0.36], [1.9, 0.31]], "moved_with_spin": false, "rise_in_the_cell's_pressure_from_start_to_top_GPa": 0.43, "estimated_change_at_a_relaxed_volume_eV": {"barrier": 0.01}}}, {"hop": 2, "cell": 1, "between_sites_of": "Ru", "barrier_eV": {"r²SCAN": 0.31, "PBEsol": 0.27, "RPBE": 0.25}, "end_over_start_eV": {"r²SCAN": 0.15, "RPBE": 0.13}, "substitution_energy_eV": {"r²SCAN": -0.35, "PBEsol": -0.52, "RPBE": -0.29}, "binding_to_the_vacancy_eV": {"r²SCAN": -0.26, "PBEsol": -0.21, "RPBE": -0.2}, "activation_over_the_host's_own_atom_eV": {"r²SCAN": -0.18, "PBEsol": -0.21, "RPBE": -0.22}, "barrier_of_the_host's_own_atom_eV": {"r²SCAN": 0.74, "PBEsol": 0.69, "RPBE": 0.67}, "vacancy's_formation_energy_with_no_guest_eV": {"r²SCAN": 1.45, "PBEsol": 1.38, "RPBE": 1.3}, "log10_of_the_hop's_rate_per_s": {"100 °C": {"r²SCAN": 8.7, "PBEsol": 9.3, "RPBE": 9.5, "spread": 0.8}, "400 °C": {"r²SCAN": 10.8, "PBEsol": 11.2, "RPBE": 11.3, "spread": 0.5}}, "in_r²SCAN": {"with_no_vacancy": {"distance_from_the_site_Å": 0.2, "neighbours": {"Ru": {"count": 3, "shortest_Å": 2.55, "mean_Å": 2.62}, "Ti": {"count": 7, "shortest_Å": 2.61, "mean_Å": 2.71}}, "charge_e": -1.05, "volume_Å³": 19.2, "moment_μB": 0.0}, "at_the_start": {"neighbours": {"Ru": {"count": 2, "shortest_Å": 2.61, "mean_Å": 2.71}, "Ti": {"count": 7, "shortest_Å": 2.6, "mean_Å": 2.69}}, "charge_e": -1.31, "volume_Å³": 22.1, "moment_μB": 0.0, "atoms_near": "Ti -2.16 -0.52 1.34; Ru -0.37 -0.42 -2.55; Ti 0.80 -2.30 -1.03; Ti -0.96 2.33 0.86; Ti 2.64 0.49 0.38; Ti -2.29 0.43 -1.41; Ti 0.92 -1.59 2.01; Ti 0.99 1.81 -1.82; Ru -1.80 -2.05 -0.65; Ru 2.39 -0.59 -2.29"}, "at_the_top": {"neighbours": {"Ru": {"count": 1, "shortest_Å": 2.56, "mean_Å": 2.56}, "Ti": {"count": 7, "shortest_Å": 2.53, "mean_Å": 2.75}}, "charge_e": -1.36, "volume_Å³": 23.2, "moment_μB": 0.0, "cell's_moment_μB": 0.5, "atoms_near": "Ti 2.04 -0.66 -1.34; Ru 1.31 1.89 -1.12; Ti -1.42 0.06 2.16; Ti -2.04 1.59 -0.45; Ti 0.13 -2.55 0.67; Ti 0.19 2.39 1.22; Ti -2.65 -1.35 -0.24; Ru 2.88 0.79 1.05; Ti 0.06 0.75 -3.13; Ti 1.37 0.06 3.03"}, "moving_most_across_the_top": "the guest", "at_the_end": {"neighbours": {"Ru": {"count": 2, "shortest_Å": 2.6, "mean_Å": 2.61}, "Ti": {"count": 7, "shortest_Å": 2.51, "mean_Å": 2.69}}, "charge_e": -1.32, "volume_Å³": 22.0, "moment_μB": 0.0}, "jump_Å": 2.56, "neighbours_left_behind": 6, "other_atoms_that_moved_over_1_Å": [], "band": [[0.0, 0.0], [0.4, 0.13], [1.0, 0.18], [1.5, 0.18], [1.9, 0.29], [2.2, 0.23], [2.6, 0.1]], "moved_with_spin": false, "rise_in_the_cell's_pressure_from_start_to_top_GPa": 0.14, "estimated_change_at_a_relaxed_volume_eV": {"barrier": 0.0}}}, {"hop": 3, "cell": 2, "between_sites_of": "Ru", "barrier_eV": {"r²SCAN": 0.61, "PBEsol": 0.52, "RPBE": 0.48}, "end_over_start_eV": {"r²SCAN": 0.18, "PBEsol": 0.19, "RPBE": 0.15}, "substitution_energy_eV": {"PBEsol": -1.21, "RPBE": -0.94}, "binding_to_the_vacancy_eV": {"r²SCAN": 0.06, "PBEsol": 0.02, "RPBE": 0.02}, "activation_over_the_host's_own_atom_eV": {"PBEsol": -0.15, "RPBE": -0.19}, "vacancy's_formation_energy_with_no_guest_eV": {"PBEsol": 1.84, "RPBE": 1.68}, "log10_of_the_hop's_rate_per_s": {"100 °C": {"r²SCAN": 4.6, "PBEsol": 5.8, "RPBE": 6.4, "spread": 1.8}, "400 °C": {"r²SCAN": 8.5, "PBEsol": 9.2, "RPBE": 9.5, "spread": 1.0}}, "in_r²SCAN": {"with_no_vacancy": {"distance_from_the_site_Å": 0.4, "neighbours": {"Ru": {"count": 7, "shortest_Å": 2.52, "mean_Å": 2.68}, "Ti": {"count": 4, "shortest_Å": 2.7, "mean_Å": 2.74}}, "charge_e": -0.33, "volume_Å³": 15.3, "moment_μB": 0.0}, "at_the_start": {"neighbours": {"Ru": {"count": 6, "shortest_Å": 2.5, "mean_Å": 2.69}, "Ti": {"count": 4, "shortest_Å": 2.66, "mean_Å": 2.69}}, "charge_e": -0.4, "volume_Å³": 16.4, "moment_μB": 0.0, "cell's_moment_μB": 1.0}, "at_the_top": {"neighbours": {"Ru": {"count": 3, "shortest_Å": 2.42, "mean_Å": 2.5}, "Ti": {"count": 4, "shortest_Å": 2.54, "mean_Å": 2.74}}, "charge_e": -0.55, "volume_Å³": 19.1, "moment_μB": 0.0, "cell's_moment_μB": 0.4}, "moving_most_across_the_top": "the guest", "at_the_end": {"neighbours": {"Ru": {"count": 5, "shortest_Å": 2.5, "mean_Å": 2.72}, "Ti": {"count": 5, "shortest_Å": 2.57, "mean_Å": 2.68}}, "charge_e": -0.76, "volume_Å³": 18.1, "moment_μB": 0.0}, "jump_Å": 2.37, "neighbours_left_behind": 5, "other_atoms_that_moved_over_1_Å": [], "band": [[0.0, 0.0], [0.1, 0.06], [0.2, 0.11], [0.5, 0.21], [0.9, 0.49], [1.3, 0.57], [1.8, 0.51], [2.0, 0.5], [2.2, 0.25], [2.4, 0.15]], "moved_with_spin": false, "rise_in_the_cell's_pressure_from_start_to_top_GPa": 0.19, "estimated_change_at_a_relaxed_volume_eV": {"barrier": 0.0}}}, {"hop": 4, "cell": 3, "between_sites_of": "Ti", "end_over_start_eV": {"r²SCAN": -0.31, "PBEsol": -0.27, "RPBE": -0.26}, "substitution_energy_eV": {"r²SCAN": 0.11, "PBEsol": -0.1, "RPBE": 0.09}, "binding_to_the_vacancy_eV": {"r²SCAN": 0.27, "PBEsol": 0.23, "RPBE": 0.24}, "activation_over_the_host's_own_atom_eV": {"r²SCAN": -0.3, "PBEsol": -0.25, "RPBE": -0.31}, "vacancy's_formation_energy_with_no_guest_eV": {"r²SCAN": 2.28, "PBEsol": 2.26, "RPBE": 2.06}, "log10_of_the_hop's_rate_per_s": {"100 °C": {"r²SCAN": -0.5, "PBEsol": 0.5, "RPBE": 1.5, "spread": 2.0}, "400 °C": {"r²SCAN": 5.7, "PBEsol": 6.3, "RPBE": 6.8, "spread": 1.1}}, "in_r²SCAN": {"with_no_vacancy": {"distance_from_the_site_Å": 0.2, "neighbours": {"Ru": {"count": 7, "shortest_Å": 2.54, "mean_Å": 2.67}, "Ti": {"count": 5, "shortest_Å": 2.6, "mean_Å": 2.89}}, "charge_e": -0.28, "volume_Å³": 15.3, "moment_μB": 0.0}, "at_the_start": {"neighbours": {"Ru": {"count": 7, "shortest_Å": 2.45, "mean_Å": 2.62}, "Ti": {"count": 3, "shortest_Å": 2.64, "mean_Å": 2.8}}, "charge_e": -0.19, "volume_Å³": 15.1, "moment_μB": 0.0, "atoms_near": "Ru -0.59 2.22 -0.84; Ru -1.36 -1.06 1.82; Ru 2.41 -0.81 0.23; Ru 1.67 1.82 0.88; Ti -1.92 -1.64 -0.75; Ru -0.51 -0.27 -2.62; Ru 0.44 -2.65 -0.40; Ru 1.88 1.17 -1.68; Ti 0.78 0.42 2.65; Ti -2.69 1.08 0.64; Ti 1.12 -2.29 2.18; Ti 2.18 -1.10 -2.47"}, "at_the_top": {"neighbours": {"Ru": {"count": 4, "shortest_Å": 2.38, "mean_Å": 2.52}, "Ti": {"count": 3, "shortest_Å": 2.55, "mean_Å": 2.75}}, "charge_e": -0.2, "volume_Å³": 16.5, "moment_μB": 0.0, "atoms_near": "Ru -0.90 -1.92 1.09; Ru -0.25 1.17 -2.09; Ru 2.13 1.12 -0.30; Ti 1.74 -0.52 1.79; Ti -2.55 0.15 -0.56; Ru -0.69 0.65 2.69; Ti -0.98 -2.37 -1.71; Ru -1.97 2.50 -0.35; Ru 1.47 2.05 2.07; Ru 2.80 -1.54 -0.70; Ru 0.59 3.32 -0.35; Ru 2.27 0.18 -2.74"}, "moving_most_across_the_top": "the guest", "at_the_end": {"neighbours": {"Ru": {"count": 7, "shortest_Å": 2.53, "mean_Å": 2.59}, "Ti": {"count": 4, "shortest_Å": 2.68, "mean_Å": 2.81}}, "charge_e": -0.24, "volume_Å³": 14.7, "moment_μB": 0.0}, "jump_Å": 2.78, "neighbours_left_behind": 5, "other_atoms_that_moved_over_1_Å": [], "band": [[0.0, 0.0], [0.0, 0.09], [0.2, 0.2], [0.8, 0.7], [1.5, 1.09], [2.2, 0.69], [2.5, 0.19], [2.7, -0.13], [2.8, -0.28], [2.8, -0.32]], "moved_with_spin": false, "rise_in_the_cell's_pressure_from_start_to_top_GPa": 0.3, "estimated_change_at_a_relaxed_volume_eV": {"barrier": 0.02}}}], "run_times": ["r²SCAN relaxations and elastic bands in our DFT code, for a hop into a vacancy, 4 runs (99 atoms): 27 to 46 s each on one H200.", "searches for lower electronic states, and single points in r²SCAN, PBEsol and RPBE, in our DFT code, 6 runs (99 to 100 atoms): 41 to 124 s each on one H200.", "a search for paths on the learned potential PET-MAD-S 1.6, 4 runs (99 atoms): 188 to 702 s each on 4 vCPUs (AMD EPYC).", "r²SCAN relaxations and elastic bands in our DFT code, for a hop into a vacancy, 4 runs (99 atoms): 22 to 35 s each on one H100.", "searches for lower electronic states, and single points in r²SCAN, PBEsol and RPBE, in our DFT code, 9 runs (99 to 100 atoms): 37 to 150 s each on one H100.", "r²SCAN relaxations in our DFT code, of a guest on the host's site, 4 runs (100 atoms): 161 to 214 s each on 8 vCPUs (AMD EPYC 9755, Intel Xeon 6975P-C).", "r²SCAN relaxation of an element's crystal in our DFT code, 3 runs (2 atoms): 7 to 12 s each on 8 vCPUs (AMD EPYC).", "PBEsol relaxation of an element's crystal in our DFT code, 3 runs (2 atoms): 6 to 9 s each on 8 vCPUs (AMD EPYC).", "RPBE relaxation of an element's crystal in our DFT code, 3 runs (2 atoms): 7 to 8 s each on 8 vCPUs (AMD EPYC)."]}